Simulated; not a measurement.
{"formula": "CsMg4SbAs2", "space_group": "P4/mmm", "property": "effective masses", "method": {"name": "r²SCAN+rVV10 without spin–orbit coupling or phonons, as the bare bands' conductivity masses, averaged over each edge's carriers at 300 K", "program": "The DFT code and BoltzTraP2 26.3.1", "known_error": "In our tests against HSE06 with spin–orbit coupling, r²SCAN's mean masses were 8% off for the electrons of 12 semiconductors and 13% off for the holes of nine, which were mostly too light."}, "notes": ["A carrier's mass is the harmonic mean over directions.", "The distance to the next band is the least at one k-point, among the states within 0.1 eV of the edge.", "Spin–orbit coupling on its heavy atoms can change the masses markedly.", "Coordinates of k are in the reciprocal axes of the conventional cell.", "The remaining notes are on the crystal's structure and ground state.", "The gap in r²SCAN+rVV10 is typically 20 to 30% too narrow, by our tests."], "values": {"electron_mass_mₑ": 0.32, "electron_masses_by_direction_mₑ": {"in the ab plane": 0.29, "along c": 0.41}, "electron_density_of_states_mass_mₑ": 0.47, "effective_density_of_conduction_states_at_300_K_per_cm3": 8.1e+18, "conduction_bottom_at": "M", "distance_to_the_next_conduction_band_eV": 0.78, "hole_mass_mₑ": 1.4, "hole_masses_by_direction_mₑ": {"in the ab plane": 1.8, "along c": 0.91}, "hole_density_of_states_mass_mₑ": 3.0, "effective_density_of_valence_states_at_300_K_per_cm3": 1.3e+20, "valence_top_at": "near k = (0.08, 0.08, 0)", "distance_to_the_next_valence_band_eV": 0.02}, "structure": {"cell": {"a": 4.544, "c": 10.981}, "sites": [["Cs", "1a", 0, 0, 0], ["Mg", "4i", 0, 0.5, 0.3319], ["Sb", "1b", 0, 0, 0.5], ["As", "2h", 0.5, 0.5, 0.2117]], "relaxed_in": "r²SCAN+rVV10", "starting_structure": "a calculated one from the Open Quantum Materials Database"}, "ground_state": {"method": "r²SCAN+rVV10", "program": "dft", "energy_above_hull_meV_per_atom": 31, "magnetic_order": "none"}, "notes_on_the_results": {"notes": ["The conduction band comes within 0.02 eV of its bottom at Γ too.", "The valence band comes within 0.02 eV of its top at Γ too."]}, "run_times": {"this_property": ["r²SCAN+rVV10 single point with band energies, 2 runs (8 atoms, 75 k-points): 6 s (bands at 1 k-point) and 8 s (bands at 40 k-points) on 4 vCPUs (Intel Xeon).", "r²SCAN+rVV10 single point with band energies, 5 runs (8 atoms, 75 k-points): from 5 s (bands at 139 k-points) to 13 s (bands at 320 k-points) on 16 vCPUs (Intel Xeon), summing to 47 s.", "BoltzTraP2, band interpolation and Boltzmann transport (8 atoms, 4 bands, 565 irreducible k-points): 16 s on 4 vCPUs (Intel Xeon).", "Together these used 15 vCPU-minutes."]}}